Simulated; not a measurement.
{"formula": "Zr3Cu9Al2", "space_group": "Immm", "property": "Bader charges", "method": {"name": "r²SCAN, with Bader's analysis of the density", "program": "our DFT code", "known_error": "In our tests on over 100 crystals, our DFT code's and VASP's mean charges of an element differed by 0.01 e in the median, and by about 0.3 e at most, in perchlorates, where our DFT code's match a calculation with all the electrons."}, "notes": ["Sites are numbered by element in the order of the structure's list, and are given only where an element's atoms differ by 0.05 e or more.", "A Bader charge is not an oxidation state: in a salt it's usually smaller, and in an alloy it also counts how the atoms share the space.", "Our own script averages the atoms' charges, and gives any maximum of the density on a bond between two like atoms of a non-metal or metalloid to those atoms.", "Electrons between the atoms, as in an electride, count as an atom's unless the density has a maximum there."], "values": {"mean_charges_e": {"Zr": 1.61, "Cu": -0.84, "Al": 1.34}, "charges_of_unlike_sites_e": {"Cu1": -1.04, "Cu2": -0.69, "Cu3": -0.93}, "mean_basin_volumes_Å3": {"Zr": 14.6, "Cu": 15.7, "Al": 8.9}}, "structure": {"cell": {"a": 4.116, "b": 8.187, "c": 12.057}, "sites": [["Zr", "2a", 0, 0, 0], ["Zr", "4i", 0, 0, 0.2853], ["Cu", "2d", 0.5, 0, 0.5], ["Cu", "8l", 0, 0.2886, 0.1362], ["Cu", "8l", 0, 0.3558, 0.3373], ["Al", "4h", 0, 0.1817, 0.5]], "relaxed_in": "r²SCAN", "starting_structure": "a calculated one from the Alexandria database"}, "ground_state": {"method": "r²SCAN", "program": "our DFT code", "energy_above_hull_meV_per_atom": 99, "magnetic_order": "none"}, "run_times": {"this_property": ["Our DFT code, r²SCAN single point with Bader charges (14 atoms, 432 k-points, spin-polarised): 2.5 min on 16 vCPUs (Intel Xeon)."]}}